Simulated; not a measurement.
{"formula": "Hf6P2S", "space_group": "C2/m", "property": "relaxed structure and formation energy", "method": {"name": "r²SCAN", "program": "dft", "known_error": "On compounds other than oxides and halides in our tests, it missed measured formation enthalpies by 0.06 eV per atom and volumes by 1.6% on average. Its competing phases and elements may have used any of our builds. Put on one zero, their energies agreed within 0.13 meV per atom in nine of ten, but about one magnetic run in fifty ended in another state."}, "notes": ["A learned potential took the relaxation's first steps, and DFT finished it. No distortion of lower symmetry was looked for, except any that an order of spins or orbitals brings, so the crystal may be unstable against one.", "The values with spin–orbit coupling rest on a further run, with no atom moved. All the others leave it out.", "The hull is built from a list of measured and predicted phases of these elements, in the same method. Most of those were relaxed by a learned potential and then loosely by DFT, which in a few left the potential's cell as it was.", "In our tests the cohesive energies of 22 transition metals missed by 0.4 eV per atom on average, and a compound carries its elements' errors in proportion.", "The states at the Fermi level are averaged over about 0.1 eV.", "A label such as Hf1 counts that element's sites, in the structure's order.", "The formation energy is relative to hcp Hf, black P (measured enthalpies usually start from red P or else from white P, which lies higher) and orthorhombic S₈.", "Our list of phases has no other structure of this formula, so none was compared."], "values": {"formation_energy_eV_per_atom": -1.05, "energy_above_hull_meV_per_atom": 72, "cohesive_energy_eV_per_atom": 6.37, "band_gap_eV": 0.0, "states_at_fermi_level_per_eV_per_atom": 0.56, "unenhanced_sommerfeld_coefficient_mJ_per_K2_per_mol_of_atoms": 1.32, "density_g_per_cm3": 11.61, "volume_Å3_per_atom": 18.51, "magnetic_order": "none", "formation_energy_with_spin_orbit_eV_per_atom": -1.053, "band_gap_with_spin_orbit_eV": 0.0, "states_at_fermi_level_with_spin_orbit_per_eV_per_atom": 0.57, "dimensions_of_bonding": 3, "is_polar": false, "nearest_neighbours_Å": {"Hf–S": 2.47, "Hf–P": 2.66}, "neighbours": {"Hf1": "1 S at 2.47 Å, 2 P at 2.66 Å and 12 Hf at 3.10 to 3.73 Å", "Hf2": "2 S at 2.50 Å, 3 P (2 at 2.68 and 1 at 2.81 Å) and 11 Hf at 3.05 to 3.73 Å", "Hf3": "3 P (2 at 2.69 and 1 at 2.78 Å) and 11 Hf at 3.10 to 3.60 Å", "P": "8 Hf at 2.66 to 2.81 Å", "S": "6 Hf (2 at 2.47 and 4 at 2.50 Å) [SHf₆ octahedron]"}, "lowest_mixture_of_other_formulas": [{"formula": "Hf3P", "space_group": "P4_2/n", "share_of_atoms": 0.444, "formation_energy_eV_per_atom": -0.86, "structure_is_from": "the Materials Project"}, {"formula": "Hf2P", "space_group": "Pnnm", "share_of_atoms": 0.333, "formation_energy_eV_per_atom": -1.096, "structure_is_from": "the Materials Project"}, {"formula": "HfS", "space_group": "P-6m2", "share_of_atoms": 0.222, "formation_energy_eV_per_atom": -1.689, "structure_is_from": "the Materials Project"}], "energy_above_that_mixture_meV_per_atom": 72}, "structure": {"cell": {"a": 11.465, "b": 3.488, "c": 8.332, "beta": 91.24}, "sites": [["Hf", "4i", 0.0626, 0, 0.7176], ["Hf", "4i", 0.349, 0, 0.9397], ["Hf", "4i", 0.3539, 0, 0.5649], ["P", "4i", 0.2632, 0, 0.2534], ["S", "2a", 0, 0, 0]], "relaxed_in": "r²SCAN", "before_relaxation": {"source": "a calculated one from the Alexandria database", "space_group": "C2/m", "cell": {"a": 11.518, "b": 3.493, "c": 8.357, "beta": 91.43}, "sites": [["Hf", "4i", 0.0629, 0, 0.7179], ["Hf", "4i", 0.349, 0, 0.9393], ["Hf", "4i", 0.3542, 0, 0.5651], ["P", "4i", 0.2633, 0, 0.254], ["S", "2a", 0, 0, 0]]}}, "notes_on_the_results": {"notes": ["Through its 2 P and 1 S, Hf1 shares edges with 4 Hf, and corners with 11 Hf (Hf–P/S–Hf 69 to 180°). Through its 3 P and 2 S, Hf2 shares edges with 9 Hf, and corners with 13 Hf (Hf–S/P–Hf 91 to 180°). Through its 3 P, Hf3 shares edges with 4 Hf, and corners with 13 Hf (Hf–P–Hf 69 to 139°).", "No lower state came from starting with parallel or opposed spins."]}, "run_times": {"relaxation_and_ground_state": ["The learned potential PET-MAD, first guess at the structure, which DFT may not use (9 atoms): 9 s on 4 vCPUs (AMD EPYC).", "r²SCAN single point, 4 runs (9 atoms): from 16 s (60 k-points, spin-polarised) to 32 s (240 k-points, light settings) on 4 vCPUs, summing to 1.8 min.", "r²SCAN single point, 9 runs: from 9 s (9 atoms, 225 k-points, spin-polarised, light settings) to 34 s (18 atoms, 120 k-points, spin-polarised, light settings) on 16 vCPUs, summing to 2.8 min.", "r²SCAN relaxation (9 atoms, 288 k-points, 6 steps): 41 s on 16 vCPUs (Intel Xeon).", "r²SCAN single point with band energies (9 atoms, 288 k-points, bands at 348 k-points): 18 s on 16 vCPUs (Intel Xeon).", "r²SCAN single point with density of states (9 atoms, 108 k-points, 864-point k-mesh for the density of states): 13 s on 16 vCPUs (AMD EPYC).", "r²SCAN+SOC single point with density of states (9 atoms, 108 k-points, 864-point k-mesh for the density of states): 62 s on 16 vCPUs (Intel Xeon).", "Together these used 88 vCPU-minutes."]}}